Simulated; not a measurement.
{"formula": "LaLuO3", "space_group": "Pnma", "property": "point defect", "of": {"defect": "Lu on La's site"}, "method": {"name": "r²SCAN supercell at one k-point, searched from several starting structures in PBEsol, corrected for its size, and set against HSE06's band edges", "program": "VASP 6.6.1, with our DFT code for the band edges and the permittivity, and pydefect 0.10.1 for the correction", "known_error": "This sort of defect wasn't checked systematically, but donors' levels deeper than 0.1 eV were 0.4 eV from measured ones on average, and anion vacancies' 0.6 eV; formation energies were 0.5 eV off for Schottky and Frenkel pairs, nearly all in halides, and a like calculation of neutral oxygen vacancies was 0.8 eV off."}, "notes": ["Charges from +2 to −2 were calculated, in a supercell of 80 atoms whose images lie 11.6 Å apart. There, at one mean-value k-point, away from Γ, VASP relaxed 21 defect structures with PBEsol, and then, with r²SCAN, the best at each charge that the defect held. A relaxation stops, often at its first step in the second functional, once it is predicted to gain under 4 meV more in the first or 8 meV in the second, and that gain is counted. One that runs out of steps may have up to 50 meV left. The size correction (after Kumagai and Oba) uses a static permittivity of 27 to 39 by axis.", "An electron that might trap itself beside it wasn't sought. This Lu has no valence electron left to give once the defect's charge is 0, so at +2 the further holes are on the host's atoms. Only the nearest neighbours are listed, so longer bonds may be left out.", "The remaining notes are on the crystal's structure and ground state.", "The gap in r²SCAN is typically 20 to 30% too narrow, by our tests."], "caution": "Some of these results are doubtful; see the notes after them.", "values": {"stable_charges": null, "transition_levels": null, "formation_energy_with_fermi_level_at_valence_band_top_eV": null, "formation_energy_with_fermi_level_in_mid_gap_eV": null}, "structure": {"cell": {"a": 6.009, "b": 8.373, "c": 5.818}, "sites": [["La", "4c", 0.0491, 0.25, 0.4856], ["Lu", "4a", 0, 0, 0], ["O", "4c", 0.4498, 0.25, 0.62], ["O", "8d", 0.1963, 0.5637, 0.6947]], "relaxed_in": "r²SCAN", "starting_structure": "a calculated one from the Materials Project"}, "ground_state": {"method": "r²SCAN", "program": "our DFT code", "energy_above_hull_meV_per_atom": 0, "magnetic_order": "none"}, "notes_on_the_results": {"notes": ["The band edges are HSE06's, by our DFT code, 6.4 eV apart. Aligned by the mean electrostatic potential, HSE06's valence-band top lies 0.96 eV below r²SCAN's, and its conduction-band bottom 0.70 eV above r²SCAN's, whose gap is 4.70 eV with the supercell's settings. Unless it is said below, a deep level stays put while those edges move, so its depth changes by that edge's shift.", "The defect's levels aren't settled, since r²SCAN puts Lu's 4f levels so high that they make much of the valence-band top, and would take a hole that belongs elsewhere.", "What follows is what came out all the same, and none of it is settled. As the Fermi level rises through the gap, the defect's charge goes from +2 to 0, then −2. (+2/0) isn't settled: at a charge of +1, its electron might trap itself in so polar a crystal, and no distortion that would trap it was calculated. Whatever that state's energy, the charges +2 and 0 cross 0.49 eV above the valence-band top and 5.87 eV below the conduction-band bottom. The charge of 0 may not be stable at all, since the state at a charge of +1 may lie lower. (0/−2) lies 5.40 eV above the valence-band top and 0.97 eV below the conduction-band bottom. It takes more than one electron at once, but there the charge −1 lies 0.06 eV higher, so near that a negative U isn't shown.", "At a charge of 0, it has 6 O at 2.18 to 2.51 Å, where La had 6 O at 2.37 to 2.76 Å (of which 1 O is now 3.33 Å away), and lies 0.3 Å off the site. At a charge of +2, it has 6 O at 2.17 to 2.32 Å, where La had 6 O at 2.37 to 2.76 Å, and lies 0.5 Å off the site, and one O atom has moved 1.1 Å off its site, and two O have formed a bond of 1.55 Å. At a charge of −2, it has 6 O at 2.16 to 2.46 Å, where La had 6 O at 2.37 to 2.76 Å (of which 1 O is now 3.41 Å away), and lies 0.4 Å off the site, and one O atom has moved 0.9 Å towards the defect's site.", "Formation energy, not settled: 0.86 eV with the Fermi level in mid-gap (−0.13 eV at the valence-band top and −1.08 eV at the conduction-band bottom), under the conditions of growth that favour the defect most, with chemical potentials, counted from the elements at 0 K, of −0.38 eV for Lu and 0.00 eV for La, in equilibrium with solid Lu₂O₃ from the Materials Project. Under the conditions that favour it least, it costs 0.12 eV more. Where the energy is below zero, the defect would form until it had moved the Fermi level.", "At a charge of −2 the defect can capture a hole from the valence-band top, which frees 5.34 eV. Its luminescence isn't settled, since its levels aren't, so these numbers are only for information. The atoms then move, by 3.1 amu^½ Å in mass-weighted distance, and give 0.75 eV to phonons, so the emission peaks at 4.59 eV. Of that relaxation, 0.28 eV is the correction for the cell's size, mostly for the ions' polarisation beyond it. The motion and its forces are only those within the cell. By the forces that set off that motion, the phonons' mean energy is 49 meV, and so the Huang–Rhys factor is 15. That makes the band 0.45 eV wide at half its height in the cold, and 0.52 eV at 300 K. The two states' parabolas cross 7.0 eV up, which is the classical barrier to capture without light. Any error in HSE06's gap passes into these energies. This capture is at the level (−1/−2), 5.34 eV above the valence-band top and 1.03 eV below the conduction-band bottom. That isn't among the levels above, since the state at a charge of −1 misses being stable by 0.06 eV where it comes nearest. In that state, with one unpaired electron and 71% of the atoms' spin on two La and two Lu, it has 6 O at 2.19 to 2.48 Å, where La had 6 O at 2.37 to 2.76 Å (of which 1 O is now 3.39 Å away), and lies 0.3 Å off the site, and one O atom has moved 0.7 Å towards the defect's site.", "Much of the conduction-band bottom lies on La, whose 4f levels r²SCAN misplaces, so the defect's levels are less sure than usual. Not every starting structure settled in the search for a distortion that traps a hole at a charge of 0, so a lower state at a charge of +1 may have been missed.", "These further numbers aren't settled. With a calculated band mass of 2.2 free-electron masses, a hydrogen-like model would bind the electron at a charge of +1 by roughly 0.12 eV."]}, "run_times": {"this_property": ["Our DFT code, r²SCAN single point (20 atoms, 36 k-points): 9 s on 4 vCPUs (Intel Xeon 6975P-C).", "Our DFT code, HSE06 single point with band energies (20 atoms, 24 k-points, bands at 1 k-point): 79 s on 16 vCPUs (AMD EPYC).", "Our DFT code, r²SCAN single point with band energies (20 atoms, 64 k-points, bands at 4 k-points): 56 s on 4 vCPUs (Intel Xeon).", "Our DFT code, r²SCAN DFPT Γ-point phonons, permittivity and Born charges with their ground state (20 atoms, 36 k-points, further k-points of its own for the field's response): 2.8 min on 4 vCPUs (Intel Xeon 6975P-C).", "pydefect, finite-size charge corrections, 32 runs: 2 to 5 s each on 4 vCPUs, summing to 85 s.", "Its runs, timed or not, include those on the perfect crystal, and any on an element, but not those behind its hull of competing phases."]}}